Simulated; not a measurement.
{"formula": "Ni6AlGe", "space_group": "P4/mmm", "property": "magnetic moments under pressure", "method": {"name": "r²SCAN, from cells of slightly less and more volume with the shape and atoms relaxed, at 0 K", "program": "dft", "known_error": "In our tests of r²SCAN on three strongly magnetic metals, the net moment's fall with pressure was within 12% of the measured one in two of them, but three times too small in YFe₂, and in 29 crystals whose d ln m/d ln V was 1 or more, another meta-GGA found no magnetic order in half, and typically differed by a factor of two in the rest."}, "caution": "The crystal's structure or ground state is in some doubt; see the notes after the results.", "values": {"log_moment_slope_with_log_volume": 1.3, "hydrostatic_bulk_modulus_GPa": 208}, "structure": {"cell": {"a": 3.528, "c": 7.066}, "sites": [["Ni", "1a", 0, 0, 0], ["Ni", "1b", 0, 0, 0.5], ["Ni", "4i", 0, 0.5, 0.2501], ["Al", "1c", 0.5, 0.5, 0], ["Ge", "1d", 0.5, 0.5, 0.5]], "relaxed_in": "r²SCAN", "starting_structure": "a calculated one from the Materials Project"}, "ground_state": {"method": "r²SCAN", "program": "dft", "energy_above_hull_meV_per_atom": 0, "magnetic_order": "ferromagnetic"}, "notes_on_the_results": {"notes": ["With 2% less and more volume (steps of 0.02 in ln V), and the shape and atoms relaxed, in the same magnetic order, the pressure changes by +4.36 and −3.97 GPa, which is a bulk modulus of 208 GPa. Each 1% of volume changes a by 0.33% and c by 0.34%.", "The integral of the spin density's size, which is 0.25 μB per atom, changes by −2.64% when squeezed and by +2.57% when stretched, so d ln m/d ln V is 1.30. The net moment changes by −0.023 and +0.022 μB per formula unit.", "The remaining notes are on the crystal's structure and ground state.", "DFT often gives a metal weak moments that the real one lacks, so this one's may not be real."]}, "run_times": {"this_property": ["r²SCAN relaxation in a fixed cell, 7 runs (8 atoms, 968 k-points, spin-polarised): from 11 s to 17 s (both of those: 3 steps) on 16 vCPUs, summing to 92 s."]}}